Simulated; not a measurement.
{"formula": "Ba2GdO4", "space_group": "I4/mmm", "property": "band gap", "method": {"name": "HSE06, without phonons or spin–orbit coupling", "program": "dft", "known_error": "In our tests HSE06 and r²SCAN disagreed on which magnets are half-metals, as on Co₂MnSi and Co₂FeSi, and we have no test of one spin's gap against measurement."}, "notes": ["HSE06 exaggerates a metal's splitting of the spins, and can make a half-metal of one that really has no such gap, or no moments.", "The calculation keeps the crystal's symmetry, so it could miss a gap that needs orbitals or charges to order, or atoms to pair.", "The remaining notes are on the crystal's structure and ground state.", "Without a U, r²SCAN can turn an insulating oxide or halide with moments into a metal.", "r²SCAN can choose the wrong magnetic order in a metal."], "structure": {"cell": {"a": 4.391, "c": 13.448}, "sites": [["Ba", "4e", 0, 0, 0.3551], ["Gd", "2a", 0, 0, 0], ["O", "4c", 0, 0.5, 0], ["O", "4e", 0, 0, 0.1676]], "relaxed_in": "r²SCAN", "starting_structure": "a calculated one from the Alexandria database"}, "values": {"band_gap_eV": 0.0, "gap_of_one_spin_eV": 5.27}, "ground_state": {"method": "r²SCAN", "program": "dft", "energy_above_hull_meV_per_atom": 86, "band_gap_eV": 0.0, "magnetic_order": "ferromagnetic"}, "notes_on_the_results": {"notes": ["It is a half-metal in HSE06: the minority spin has a gap of 5.27 eV, with the Fermi level about 1.2 eV above the gap's lower edge.", "In r²SCAN it is a half-metal too."]}, "run_times": {"this_property": ["HSE06 single point with band energies, 2 runs (7 atoms, 147 k-points, bands at 9 k-points, spin-polarised): 3.3 to 6.4 min each on 16 vCPUs (AMD EPYC).", "PBEsol+U single point, 2 runs (7 atoms, 32 k-points, spin-polarised): 6 s each on 4 vCPUs (AMD EPYC).", "PBEsol+U search for the lowest filling of the orbitals (7 atoms, 32 k-points, spin-polarised, light settings): 4 s on 4 vCPUs (AMD EPYC).", "Together these used 2.6 vCPU-hours."]}}